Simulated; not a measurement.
{"formula": "AgBiSe2", "space_group": "Fdd2", "property": "refractive index and optical absorption", "method": {"name": "r²SCAN+rVV10 by independent particles, moved to HSE06's gap, without excitons, local fields, phonons or spin–orbit coupling", "program": "dft", "known_error": "In our test on PbTe, whose gap spin–orbit coupling nearly closes, this method falsely made it a solar cell of 28% efficiency."}, "notes": ["If p, d or f levels of Bi form a band edge, spin–orbit coupling mixes them, which can brighten a weak or forbidden transition, though not one that parity forbids, and can shrink the spread between polarisations.", "The onsets share the error of HSE06's gap. In our tests on 56 compounds of Tl, Pb or Bi, HSE06 without spin–orbit coupling missed the measured gap by 0.5 eV on average, and was usually too wide.", "Coordinates of k are in the reciprocal axes of the conventional cell.", "The remaining notes are on the crystal's structure and ground state.", "r²SCAN+rVV10 puts Cu's and Ag's filled d levels too high, so such a compound's gap is typically 0.6 to 1.1 eV too narrow, and can close.", "With spin–orbit coupling a gap in r²SCAN+rVV10 is usually too narrow, so it needn't be nearer the real one than the gap without."], "caution": "Some of these results are doubtful; see the notes after them.", "structure": {"cell": {"a": 8.248, "b": 11.62, "c": 8.3}, "sites": [["Ag", "8a", 0, 0, 0], ["Bi", "8a", 0, 0, 0.4792], ["Se", "16b", 0.0106, 0.2467, 0.961]], "relaxed_in": "r²SCAN+rVV10", "starting_structure": "a calculated one from the Alexandria database"}, "values": {"refractive_index_at_long_wavelengths": 4.6, "electronic_permittivity": 21.1, "refractive_index_at_589_nm": 5.05, "refractive_index_at_589_nm_by_polarisation": {"along a": 4.99, "along b": 5.3, "along c": 4.95}, "birefringence_at_long_wavelengths": 0.65, "birefringence_at_589_nm": 0.35, "abbe_number": null, "onset_of_direct_absorption_at_1_per_μm_eV": 0.89, "onset_above_band_gap_eV": 0.14, "onset_of_direct_absorption_at_10_per_μm_eV": 1.01, "direct_absorption_at_589_nm_per_μm": 37, "efficiency_of_an_ideal_solar_cell_0.5_μm_thick_by_direct_absorption_percent": 22.4}, "ground_state": {"method": "r²SCAN+rVV10", "program": "dft", "energy_above_hull_meV_per_atom": 42, "magnetic_order": "none"}, "notes_on_the_results": {"notes": ["Spin–orbit coupling takes much of HSE06's gap, so this spectrum, which lacks it, may be far from the real one.", "Every transition is moved up by 0.27 eV, which makes the least direct gap 0.87 eV, as in HSE06. The band gap in HSE06 is 0.75 eV, and without phonons nothing is absorbed between the two.", "The transition across r²SCAN+rVV10's least direct gap, at a point near k = (0.13, 0.03, 0.94), is weak: its Kane energy 2|p|²/m is 0.04 eV, as a mean over polarisations (0.09 along a, 0.03 along b and 0.00 along c). The first transition at that point whose mean Kane energy is 1 eV or more lies 0.19 eV higher.", "Some polarisation reaches 1 per μm at 0.88 eV, and at 0.97 eV all of them do, a spread of 0.09 eV. By axis, it is first reached at 0.88 eV along a, 0.97 eV along b and 0.91 eV along c.", "Up to 8 eV, the mean ε₂, smoothed by 0.1 eV, has a peak of 32 at 2.8 eV.", "Light of 589 nm lies above the direct gap, so the index there is the real part of a complex one, which we haven't tested and which can change fast with the wavelength. The mean index rises by 0.2550 from 656 to 486 nm, for an Abbe number of 15.9, which doesn't count, since the crystal absorbs at or near those wavelengths.", "Sunlight (AM1.5G) offers 57.7 mA/cm² above the band gap of 0.75 eV, of which a film 500 nm thick on a mirror, with no reflection at its front, absorbs 52.0 by direct transitions. With only the radiative loss of a perfect absorber with that gap, a film's efficiency would be 22.4%.", "Spin–orbit coupling, which is left out, narrows the least direct gap by 0.51 eV, and may move the onsets by as much. A solar cell's efficiency could be far from this one.", "Spin–orbit coupling may invert these bands, which would make this spectrum's edge false.", "The remaining notes are on the crystal's structure and ground state.", "The crystal's relaxation began in space group Cc with 8 atoms in the primitive cell, and ended within 0.03 Å of the higher symmetry of space group Fdd2.", "The crystal lies 42 meV per atom above another structure of this formula, one from the Materials Project in space group R-3m."]}, "run_times": {"this_property": ["HSE06 single point with band energies (8 atoms, 75 k-points, bands at 15 k-points): 50 s on 16 vCPUs (Intel Xeon).", "HSE06 single point (8 atoms, 75 k-points): 36 s on 16 vCPUs (Intel Xeon).", "r²SCAN+rVV10 single point with independent-particle optics (8 atoms, 168 k-points, 84-point k-mesh for the optics, 103 bands, k·p interpolation between the k-points): 2.8 min on 4 vCPUs (Intel Xeon).", "r²SCAN+rVV10 single point with independent-particle optics (8 atoms, 168 k-points, 1 k-point for the optics, 13 empty bands): 1.7 min on 4 vCPUs (Intel Xeon).", "Together these used 41 vCPU-minutes."]}}